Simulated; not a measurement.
{"series": "Re on As's site in different crystals", "what_changes": "the host, in order of its band gap", "about": "These values are gathered from the members' own records, and the series may have further members that aren't given here. A pair of members is compared in the methods that have both. The methods disagree on it if two put it in opposite orders, each by more than any stated margin, and it's otherwise too close to tell if one is within that margin. Signs are counted likewise. A percentage is null where the mean size is within the margin. Agreement between methods doesn't show that they're right.", "quantities": [{"quantity": "the donor level, at which it stops being positive, in eV below the conduction-band bottom", "methods_and_checks": ["Each member is one guest atom in a supercell at one k-point, corrected for the cell's size, and usually by a larger cell in r²SCAN, which in narrow gaps has four. With VASP its structures were searched for in PBEsol and relaxed in r²SCAN, with rVV10 where that is named. The hybrids HSE06 and DD-RSH-CAM, in our DFT code, start mainly from those and from each other's, and r²SCAN's levels are set against HSE06's band edges, so the three aren't independent. Spin–orbit coupling is left out. Where an element has several sites, members may be on different ones. A value that isn't settled is left out, and the members' own records have further doubts. On 104 measured levels r²SCAN was 14% of the gap off on average, which passed our mark. It missed on 3d metals on a site and in Ge. On 105 measured levels HSE06 was 13% of the gap off on average, which passed our mark. It missed on 3d metals on a site, on interstitials and in Ge. On 98 measured levels DD-RSH-CAM was 16% of the gap off on average, which passed our mark. It missed on 3d metals on a site, on interstitials, in Ge, on single acceptors, on interstitial hydrogen and on 3d metals. The tests of the method as it's run here weren't blind: the calculation, and our rules for which values count, were refined after results on those cases had been seen, though nothing was fitted to them. In earlier blind tests against measurement, all three passed our mark on hydrogen and missed it on single donors, and r²SCAN passed it on 3d metals and missed it on single acceptors. A level in the gap is never negative, so the tally of signs says nothing here."], "members": [{"member": "As2Se3 (C2/m)", "note": "It is (+1/−1) in r²SCAN+rVV10 and HSE06.", "r²SCAN+rVV10": 0.26, "HSE06": 0.17, "DD-RSH-CAM": 0.1}, {"member": "As2Se3 (P2_1/c)", "r²SCAN+rVV10": 1.32, "HSE06": 1.28, "DD-RSH-CAM": 1.17}], "agreement": {"margin": 0.05, "all methods": {"on_each_member's_sign": {"agree": 2, "disagree": 0}, "on_each_pair's_order": {"agree": 1, "disagree": 0}}, "HSE06 against r²SCAN+rVV10": {"on_each_member's_sign": {"agree": 2, "disagree": 0}, "on_each_pair's_order": {"agree": 1, "disagree": 0}, "mean_difference": -0.065, "mean_absolute_difference_as_percent_of_the_mean_size": 8.2, "mean_absolute_difference_in_changes_between_members_as_percent_of_their_mean_size": 4.7}, "DD-RSH-CAM against r²SCAN+rVV10": {"on_each_member's_sign": {"agree": 2, "disagree": 0}, "on_each_pair's_order": {"agree": 1, "disagree": 0}, "mean_difference": -0.155, "mean_absolute_difference_as_percent_of_the_mean_size": 19.6, "mean_absolute_difference_in_changes_between_members_as_percent_of_their_mean_size": 0.9}}}, {"quantity": "the acceptor level, at which it turns negative, in eV above the valence-band top", "methods_and_checks": ["Each member is one guest atom in a supercell at one k-point, corrected for the cell's size, and usually by a larger cell in r²SCAN, which in narrow gaps has four. With VASP its structures were searched for in PBEsol and relaxed in r²SCAN, with rVV10 where that is named. The hybrids HSE06 and DD-RSH-CAM, in our DFT code, start mainly from those and from each other's, and r²SCAN's levels are set against HSE06's band edges, so the three aren't independent. Spin–orbit coupling is left out. Where an element has several sites, members may be on different ones. A value that isn't settled is left out, and the members' own records have further doubts. On 104 measured levels r²SCAN was 14% of the gap off on average, which passed our mark. It missed on 3d metals on a site and in Ge. On 105 measured levels HSE06 was 13% of the gap off on average, which passed our mark. It missed on 3d metals on a site, on interstitials and in Ge. On 98 measured levels DD-RSH-CAM was 16% of the gap off on average, which passed our mark. It missed on 3d metals on a site, on interstitials, in Ge, on single acceptors, on interstitial hydrogen and on 3d metals. The tests of the method as it's run here weren't blind: the calculation, and our rules for which values count, were refined after results on those cases had been seen, though nothing was fitted to them. In earlier blind tests against measurement, all three passed our mark on hydrogen and missed it on single donors, and r²SCAN passed it on 3d metals and missed it on single acceptors. A level in the gap is never negative, so the tally of signs says nothing here."], "members": [{"member": "As2Se3 (C2/m)", "note": "It is (+1/−1) in r²SCAN+rVV10 and HSE06.", "r²SCAN+rVV10": 0.81, "HSE06": 0.85, "DD-RSH-CAM": 0.9}, {"member": "As2Se3 (P2_1/c)", "r²SCAN+rVV10": 1.26, "HSE06": 1.31, "DD-RSH-CAM": 1.35}], "agreement": {"margin": 0.05, "all methods": {"on_each_member's_sign": {"agree": 2, "disagree": 0}, "on_each_pair's_order": {"agree": 1, "disagree": 0}}, "HSE06 against r²SCAN+rVV10": {"on_each_member's_sign": {"agree": 2, "disagree": 0}, "on_each_pair's_order": {"agree": 1, "disagree": 0}, "mean_difference": 0.045, "mean_absolute_difference_as_percent_of_the_mean_size": 4.3, "mean_absolute_difference_in_changes_between_members_as_percent_of_their_mean_size": 2.2}, "DD-RSH-CAM against r²SCAN+rVV10": {"on_each_member's_sign": {"agree": 2, "disagree": 0}, "on_each_pair's_order": {"agree": 1, "disagree": 0}, "mean_difference": 0.09, "mean_absolute_difference_as_percent_of_the_mean_size": 8.7, "mean_absolute_difference_in_changes_between_members_as_percent_of_their_mean_size": 0.0}}}, {"quantity": "formation energy from the elements at 0 K, with the Fermi level in mid-gap, in eV", "methods_and_checks": ["The guest comes from its element at 0 K, and any atom that it replaces returns to its own, so no compound limits their chemical potentials. The Fermi level is in the middle of HSE06's gap, and each method has its own lowest charge there. The elements have r²SCAN's structures and magnetic orders in each method, but for weak moments and moves worth under 0.05 eV, and any change that r²SCAN found in a larger supercell is added in each. Unless it's noted otherwise, the r²SCAN and rev-vdW-DF2 values are VASP's, shifted by our DFT code's difference from it on single points in r²SCAN. The HSE06 value comes from the same code and supercells as its levels, with no dispersion forces. The rev-vdW-DF2 value comes from single points in VASP on r²SCAN's structures and spins, at each charge within 0.5 eV of the lowest in r²SCAN. HSE06's and rev-vdW-DF2's formation energies haven't been checked against measurements."], "members": [{"member": "As2Se3 (C2/m)", "r²SCAN+rVV10": 0.3, "rev-vdW-DF2": 0.84}, {"member": "As2Se3 (P2_1/c)", "note": "HSE06's value rests on elemental Re, and a hybrid is poorly suited to a metal with partly filled d bands.", "r²SCAN+rVV10": 2.14, "HSE06": 1.96, "rev-vdW-DF2": 2.09}], "agreement": {"margin": 0.1, "all methods": {"on_each_member's_sign": {"agree": 2, "disagree": 0}, "on_each_pair's_order": {"agree": 1, "disagree": 0}}, "rev-vdW-DF2 against r²SCAN+rVV10": {"on_each_member's_sign": {"agree": 2, "disagree": 0}, "on_each_pair's_order": {"agree": 1, "disagree": 0}, "mean_difference": 0.245, "mean_absolute_difference_as_percent_of_the_mean_size": 24.2, "mean_absolute_difference_in_changes_between_members_as_percent_of_their_mean_size": 32.1}}}]}